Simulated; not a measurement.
{"material": "HfO2 with Nd on 12.5% of the cation sites and compensating vacancies on 3.12% of the O sites, stress-free", "series": ["HfO2 with 4 X on cation sites and 2 anion vacancies, in a cell of 32 formula units, stress-free: the element X changes", "HfO2 with 2n Nd on cation sites and n anion vacancies, in a cell of 32 formula units, stress-free: the number n changes", "Fluorite oxides with 4 Nd on cation sites and 2 anion vacancies, in a cell of 32 formula units, stress-free: the host changes"], "method": "Plane-wave PAW DFT in our DFT code, with static nuclei, in a neutral periodic cell of 32 formula units, Hf28Nd4O62. Structures were searched with the learned potential PET-MAD, which also proposed the steps, and relaxed on r²SCAN+rVV10's forces at the k-point (¼, ¼, ¼). Values in r²SCAN, PBEsol and LDA are each relaxed again in that functional, on its own lattice, and HSE06's are single points on the r²SCAN+rVV10 structures. Energies, gaps and charges are taken on four k-points that include Γ, after a search for lower electronic states, which also tries spin in the main method, and in the others if the gap is narrow. A gap is between the last filled and the first empty level there, a defect's included. The smooth cutoff is centred at 570 eV, or 510 eV in HSE06. The cell's edges are free and its angles held, but for the monoclinic phase's own. The polar phase's long axis is a, its polar and spacer layers alternate along b, and its polar axis is c. Space groups are those of the pure oxides. Each phase was tested for a plateau by relaxing its atoms further, towards 0.001 eV/Å, and then its cell if they moved, and any fall of over 0.5 meV per formula unit was kept. The cations are in one fixed quasi-random arrangement. The 4f shell of Nd is held in the core. Coordinations are Hoppe's effective ones, with their weighted bond lengths. PET-MAD tried each compensating vacancy or guest anion on each site in turn, separately in each stress-free phase. With several such vacancies that reaches only a few of their arrangements, so a phase's lowest one may lie several to tens of meV per formula unit under the one that is given. The search for the tetragonal phase leans against forms in which Hf and Zr lose their eighth bond, and of two searches for a sevenfold phase, one that keeps it whole is preferred to one that half collapses. Two cells' levels are lined up by the mean electrostatic potential at their O atoms. There is no vibrational, surface or interface energy.", "known_errors": ["The checks against measurements give mean differences, for r²SCAN+rVV10 unless another method is named. Our marks were set beforehand. A value's is in brackets, and changes between compositions or stresses have to be within 50% of their size, with 80% going the right way.", "The polar phase's lattice constants, against measured ones of HfO2 with Ce, Y or Zr and of ZrO2: 0.6% off on 16 values (mark 1%). This met our marks.", "The HSE06 gap, against a film of Hf0.5Zr0.5O2: 6% too high on 1 value (mark 10%). This met our marks.", "The tetragonal phase's energy over the monoclinic's at 0 K, against the heats of that change in hot HfO2 and ZrO2: 28% too high on 2 values (mark 30%); the change is 98% off. This missed our marks.", "Whether the dopants with which one lab found a high remanent polarisation (Y, La, Sr, Ba, Nd, Sm and Er) favour polar over monoclinic HfO2, at 6.25%, more than those with a low one (Al, Ga, In, Mg, Co and Ni): 42 of 42 pairs go the right way. This met our marks. The order within either group wasn't tested.", "Which way HfO2's phases move with more Y, Sr, Ba, Mg or Ce, against experiment: 5 of 6 go the right way. This met our marks. The wrong one is Mg's.", "Other dopants weren't checked, nor the effects of vacancies or strain.", "VASP's r²SCAN+rVV10 differs by 6% on 23 energies (of 36 meV per formula unit on average).", "In undoped crystals, on 33 energies (of 47 meV per formula unit on average), the differences from the RPA are 6% for r²SCAN+rVV10, 33% for r²SCAN, 13% for PBEsol, 35% for LDA and 50% for HSE06.", "A doped cell's stress-free phases are searched twice, the second time harder. So a lower form may remain.", "Another quasi-random arrangement of the dopants changed 84 energies between phases by 24% on average, and 28 meV per formula unit at most."], "doubts": ["Some of these results are doubtful; see the notes after them."], "energy_over_the_polar_phase_meV_per_formula_unit": {"monoclinic (P2₁/c)": {"r²SCAN+rVV10": -10.3, "r²SCAN": -26.8, "PBEsol": -24.3, "LDA": -8.2, "HSE06": -34.2, "methods_agree_on_the_sign": "yes"}, "antipolar orthorhombic (Pbca)": {"r²SCAN+rVV10": -5.7, "r²SCAN": -4.0, "PBEsol": -1.5, "LDA": 0.2, "HSE06": 0.8, "methods_agree_on_the_sign": "too close to tell"}, "tetragonal (P4₂/nmc)": {"r²SCAN+rVV10": -10.5, "PBEsol": -10.9, "LDA": -20.8, "HSE06": -8.9, "methods_agree_on_the_sign": "yes among these, but there is no value in r²SCAN"}}, "lowest_of_these": {"r²SCAN+rVV10": "tetragonal or monoclinic (within 2 meV)", "r²SCAN": "monoclinic", "PBEsol": "monoclinic", "LDA": "tetragonal", "HSE06": "monoclinic"}, "r²SCAN+rVV10_over_the_polar_phase_in_two_other_quasi_random_arrangements_searched_once_meV_per_formula_unit": [{"monoclinic": 12.6, "antipolar": -2.8, "tetragonal": -22.1}, {"monoclinic": -13.9, "antipolar": -10.1, "tetragonal": -37.2}], "changes": {"from": "HfO2, stress-free", "the monoclinic (P2₁/c) phase's energy over the polar phase's, in meV per formula unit": {"r²SCAN+rVV10": 33.9, "r²SCAN": 34.9, "PBEsol": 36.5, "LDA": 41.4, "HSE06": 35.1, "methods_agree_on_the_sign": "yes"}, "the antipolar orthorhombic (Pbca) phase's energy over the polar phase's, in meV per formula unit": {"r²SCAN+rVV10": 14.1, "r²SCAN": 12.0, "PBEsol": 15.2, "LDA": 18.8, "HSE06": 14.2, "methods_agree_on_the_sign": "yes"}, "the tetragonal (P4₂/nmc) phase's energy over the polar phase's, in meV per formula unit": {"r²SCAN+rVV10": -91.8, "PBEsol": -86.2, "LDA": -89.1, "HSE06": -86.1, "methods_agree_on_the_sign": "yes among these, but there is no value in r²SCAN"}, "the polar phase's gap, in eV": {"r²SCAN+rVV10": -0.53, "r²SCAN": -0.46, "PBEsol": -0.43, "LDA": -0.49, "HSE06": -0.54, "methods_agree_on_the_sign": "yes"}, "the polar phase's last filled and first empty levels, in eV": {"HSE06": [0.08, -0.47]}}, "phases": {"polar orthorhombic (Pca2₁)": {"search": "PET-MAD relaxed 227 starts, of which 190 kept this phase, and r²SCAN+rVV10 refined 18.", "r²SCAN+rVV10": {"a_b_c_A": [5.228, 5.092, 5.142], "volume_per_cation_site_A3": 34.22, "by_element": {"Nd": {"coordination": 7.2, "bond_A": 2.383, "bader_charge_e": 2.21}, "Hf": {"coordination": 6.5, "bond_A": 2.129, "bader_charge_e": 2.72}, "O": {"coordination": 3.3, "bond_A": 2.145, "bader_charge_e": -1.37}}, "mean_anion_shifts_from_fluorite_A": {"tetragonal_along_a": 0.262, "polar_along_c": 0.188, "antipolar_along_c": 0.18}, "rms_shift_from_the_pure_phase_A": 0.29}, "r²SCAN": {"a_b_c_A": [5.251, 5.103, 5.156]}, "PBEsol": {"a_b_c_A": [5.222, 5.09, 5.137]}, "LDA": {"a_b_c_A": [5.168, 5.05, 5.093]}, "gap_eV": {"r²SCAN+rVV10": 4.45, "r²SCAN": 4.52, "PBEsol": 3.95, "LDA": 3.88, "HSE06": 5.6}, "lowest_sites_found": [{"what": "anion vacancy", "bonded_sites": ["Hf", "Hf", "Hf"], "nearest_dopant_A": 3.5, "nearest_vacancy_A": 4.8}, {"what": "anion vacancy", "bonded_sites": ["Hf", "Hf", "Hf"], "nearest_dopant_A": 3.7, "nearest_vacancy_A": 4.8}]}, "monoclinic (P2₁/c)": {"search": "PET-MAD relaxed 203 starts, of which 163 kept this phase, and r²SCAN+rVV10 refined 18.", "r²SCAN+rVV10": {"a_b_c_A": [5.313, 5.162, 5.223], "angles_deg": [90.0, 90.0, 98.6], "volume_per_cation_site_A3": 35.41, "by_element": {"Nd": {"coordination": 6.6, "bond_A": 2.353, "bader_charge_e": 2.2}, "Hf": {"coordination": 6.5, "bond_A": 2.122, "bader_charge_e": 2.71}, "O": {"coordination": 3.3, "bond_A": 2.136, "bader_charge_e": -1.37}}}, "r²SCAN": {"a_b_c_A": [5.342, 5.182, 5.229], "angles_deg": [90.0, 90.0, 98.8]}, "PBEsol": {"a_b_c_A": [5.317, 5.165, 5.219], "angles_deg": [90.0, 90.0, 99.0]}, "LDA": {"a_b_c_A": [5.261, 5.118, 5.181], "angles_deg": [90.0, 90.0, 98.9]}, "gap_eV": {"r²SCAN+rVV10": 4.22, "r²SCAN": 4.26, "PBEsol": 3.73, "LDA": 3.7, "HSE06": 5.31}, "last_filled_and_first_empty_levels'_shifts_from_the_polar_phase_eV": {"HSE06": [-0.08, -0.37]}, "lowest_sites_found": [{"what": "anion vacancy", "bonded_sites": ["Hf", "Hf", "Nd"], "nearest_dopant_A": 2.1, "nearest_vacancy_A": 5.5}, {"what": "anion vacancy", "bonded_sites": ["Hf", "Hf", "Hf"], "nearest_dopant_A": 3.6, "nearest_vacancy_A": 5.5}]}, "antipolar orthorhombic (Pbca)": {"search": "PET-MAD relaxed 171 starts, of which 170 kept this phase, and r²SCAN+rVV10 refined 18.", "r²SCAN+rVV10": {"a_b_c_A": [5.24, 5.073, 5.136], "volume_per_cation_site_A3": 34.14, "by_element": {"Nd": {"coordination": 7.0, "bond_A": 2.375, "bader_charge_e": 2.21}, "Hf": {"coordination": 6.5, "bond_A": 2.125, "bader_charge_e": 2.72}, "O": {"coordination": 3.3, "bond_A": 2.139, "bader_charge_e": -1.37}}}, "r²SCAN": {"a_b_c_A": [5.254, 5.088, 5.151]}, "PBEsol": {"a_b_c_A": [5.232, 5.073, 5.132]}, "LDA": {"a_b_c_A": [5.169, 5.038, 5.09]}, "gap_eV": {"r²SCAN+rVV10": 4.5, "r²SCAN": 4.55, "PBEsol": 3.98, "LDA": 3.93, "HSE06": 5.64}, "last_filled_and_first_empty_levels'_shifts_from_the_polar_phase_eV": {"HSE06": [-0.09, -0.05]}, "lowest_sites_found": [{"what": "anion vacancy", "bonded_sites": ["Hf", "Hf", "Hf"], "nearest_dopant_A": 4.2, "nearest_vacancy_A": 2.9}, {"what": "anion vacancy", "bonded_sites": ["Hf", "Hf", "Hf", "Hf"], "nearest_dopant_A": 4.5, "nearest_vacancy_A": 2.9}]}, "tetragonal (P4₂/nmc)": {"search": "PET-MAD relaxed 203 starts, of which 162 kept this phase, and r²SCAN+rVV10 refined 18.", "r²SCAN+rVV10": {"a_b_c_A": [5.171, 5.12, 5.112], "volume_per_cation_site_A3": 33.84, "by_element": {"Nd": {"coordination": 7.6, "bond_A": 2.397, "bader_charge_e": 2.21}, "Hf": {"coordination": 6.7, "bond_A": 2.141, "bader_charge_e": 2.73}, "O": {"coordination": 3.4, "bond_A": 2.159, "bader_charge_e": -1.38}}, "rms_shift_from_the_pure_phase_A": 0.28, "share_of_Hf_and_Zr_with_eight_bonds_of_those_that_vacancies_allow": 0.67}, "PBEsol": {"a_b_c_A": [5.16, 5.117, 5.108]}, "LDA": {"a_b_c_A": [5.1, 5.072, 5.068]}, "gap_eV": {"r²SCAN+rVV10": 4.64, "PBEsol": 4.12, "LDA": 4.13, "HSE06": 5.8}, "last_filled_and_first_empty_levels'_shifts_from_the_polar_phase_eV": {"HSE06": [-0.08, 0.12]}, "lowest_sites_found": [{"what": "anion vacancy", "bonded_sites": ["Hf", "Hf", "Hf", "Hf"], "nearest_dopant_A": 4.0, "nearest_vacancy_A": 6.1}, {"what": "anion vacancy", "bonded_sites": ["Hf", "Hf", "Hf", "Hf"], "nearest_dopant_A": 4.0, "nearest_vacancy_A": 6.1}]}, "non-polar orthorhombic (Pbcn)": {"search": "PET-MAD relaxed 275 starts, of which 178 kept this phase, and r²SCAN+rVV10 refined 18.", "not_found": "In r²SCAN+rVV10 it relaxed to a structure nearer to the polar phase. It ended 0.24 Å rms from the pure polar phase, with 2 atoms over 0.7 Å from its sites, and 26% of the way to the tetragonal phase. That end lies at -0.9 meV per formula unit from the polar phase."}}, "r²SCAN+rVV10_structure_of_the_polar_phase": {"cell_A": [[10.457, 0.0, 0.0], [0.0, 10.185, 0.0], [0.0, 0.0, 10.283]], "fractional_positions": {"Nd": "0.0011 0.9926 0.0003; 0.2468 0.5086 0.2641; 0.4985 0.5020 0.5084; 0.4991 0.7570 0.7506", "Hf": "0.0168 0.0085 0.4886; 0.9862 0.2424 0.2476; 0.9860 0.2415 0.7533; 0.0177 0.5040 0.0079; 0.0084 0.5074 0.5113; 0.9818 0.7373 0.2537; 0.0055 0.7366 0.7588; 0.2348 0.0065 0.2456; 0.2326 0.0072 0.7424; 0.2627 0.2362 0.9948; 0.2657 0.2394 0.4977; 0.2373 0.5043 0.7540; 0.2689 0.7352 0.0032; 0.2426 0.7513 0.5179; 0.5098 0.0102 0.9913; 0.5282 0.0243 0.5037; 0.4792 0.2374 0.2375; 0.4867 0.2460 0.7514; 0.5153 0.5023 0.9985; 0.4992 0.7500 0.2388; 0.7314 0.0106 0.2387; 0.7424 0.0145 0.7604; 0.7661 0.2507 0.0062; 0.7722 0.2447 0.4945; 0.7332 0.5057 0.2499; 0.7423 0.5077 0.7526; 0.7588 0.7373 0.9908; 0.7427 0.7406 0.4855", "O": "0.1340 0.1427 0.1234; 0.1216 0.1498 0.3720; 0.1355 0.1358 0.6195; 0.1199 0.1392 0.8634; 0.0665 0.4049 0.1760; 0.1778 0.4134 0.4583; 0.0657 0.4088 0.6890; 0.1826 0.4023 0.9296; 0.1270 0.6551 0.1267; 0.0994 0.6507 0.3919; 0.1312 0.6336 0.6346; 0.1185 0.6311 0.8820; 0.0716 0.9030 0.1948; 0.1810 0.9123 0.4181; 0.0822 0.8854 0.6430; 0.1629 0.8733 0.8835; 0.3824 0.0995 0.1175; 0.3776 0.0845 0.3718; 0.3941 0.1253 0.6169; 0.3625 0.1042 0.8640; 0.3256 0.3311 0.1575; 0.4089 0.3345 0.3960; 0.3278 0.3504 0.6671; 0.4340 0.3356 0.9240; 0.3989 0.6159 0.1249; 0.3705 0.6838 0.3862; 0.3613 0.6213 0.6370; 0.3660 0.5990 0.8866; 0.3262 0.8466 0.1749; 0.3525 0.8855 0.6252; 0.4070 0.8563 0.9282; 0.6308 0.1431 0.1198; 0.6227 0.1397 0.3720; 0.6371 0.1468 0.6229; 0.6154 0.1366 0.8685; 0.5695 0.4051 0.1720; 0.6842 0.3951 0.4157; 0.5790 0.4064 0.6971; 0.6858 0.4076 0.9290; 0.6391 0.6446 0.1229; 0.6166 0.6388 0.3656; 0.6500 0.6329 0.6227; 0.6250 0.6307 0.8807; 0.5801 0.9046 0.1448; 0.6236 0.8830 0.3804; 0.6515 0.8938 0.6225; 0.6539 0.8930 0.8977; 0.8737 0.1168 0.1331; 0.8661 0.1049 0.3751; 0.8903 0.0941 0.6301; 0.8570 0.1275 0.8753; 0.8225 0.3477 0.1744; 0.9368 0.3403 0.4247; 0.8270 0.3491 0.6642; 0.9326 0.3462 0.9249; 0.8814 0.6097 0.1273; 0.8585 0.6042 0.3787; 0.8862 0.6389 0.6292; 0.8751 0.6121 0.8810; 0.8306 0.8573 0.1396; 0.9006 0.8533 0.4204; 0.8802 0.8669 0.8381"}}, "notes_on_the_results": {"doubts": ["The cell that is listed as the polar phase is strongly distorted, and lies 34% of the way to the tetragonal phase. The other energies count from it.", "The cell that is listed as tetragonal is so only on average. It has distorted with the cell's own period, and only 67% of the Hf and Zr that could have eight bonds keep them. An undistorted tetragonal phase would lie higher.", "In r²SCAN, the tetragonal phase distorted past our own limits for counting it as that phase. It ended 0.42 Å rms from the pure tetragonal phase, with 8 atoms over 0.7 Å from its sites, and 31% of the way to the antipolar phase."]}, "run_times": ["one phase's search with PET-MAD, and its r²SCAN+rVV10 relaxations in our DFT code, 20 runs (94 atoms): 936 to 5,294 s each on 8 vCPUs (AMD EPYC, Intel Xeon).", "tighter r²SCAN+rVV10 relaxations of the phases in our DFT code, 12 runs (94 atoms): 59 to 286 s each on 8 vCPUs (AMD EPYC, Intel Xeon).", "r²SCAN+rVV10 single points in our DFT code, with a search for lower electronic states and Bader charges (94 atoms): 1,101 s on 16 vCPUs (Intel Xeon).", "the phases, bands and saddle relaxed again in r²SCAN, in our DFT code, with steps from PET-MAD (94 atoms): 2,506 s on 8 vCPUs (Intel Xeon).", "tighter r²SCAN relaxations of the phases in our DFT code (94 atoms): 707 s on 8 vCPUs (Intel Xeon).", "r²SCAN single points in our DFT code, with a search for lower electronic states (94 atoms): 466 s on 8 vCPUs (AMD EPYC).", "the phases, bands and saddle relaxed again in PBEsol, in our DFT code, with steps from PET-MAD (94 atoms): 1,593 s on 8 vCPUs (Intel Xeon).", "tighter PBEsol relaxations of the phases in our DFT code (94 atoms): 330 s on 8 vCPUs (Intel Xeon).", "PBEsol single points in our DFT code, with a search for lower electronic states (94 atoms): 1,681 s on 8 vCPUs (Intel Xeon).", "the phases, bands and saddle relaxed again in LDA, in our DFT code, with steps from PET-MAD (94 atoms): 847 s on 8 vCPUs (AMD EPYC).", "tighter LDA relaxations of the phases in our DFT code (94 atoms): 171 s on 8 vCPUs (AMD EPYC).", "LDA single points in our DFT code, with a search for lower electronic states (94 atoms): 1,406 s on 8 vCPUs (Intel Xeon).", "HSE06 single points in our DFT code, with a search for lower electronic states (94 atoms): 2,299 s on 16 vCPUs (AMD EPYC).", "r²SCAN+rVV10 single points in our DFT code, with a search for lower electronic states, 2 runs (94 atoms): 114 to 191 s each on 16 vCPUs (AMD EPYC)."]}